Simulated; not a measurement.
{"fragment": "CH2", "formula": "CH2", "covered_by": "CH3*, 8 in the cell, or 7.2 a nm²", "face": "Mo(321)", "about": "Part of a network of reactions for the thermal atomic layer deposition of Mo on itself. The slab was cut from the crystal at rev-vdW-DF2's lattice (a = 3.149 Å), and is 8.2 Å thick, with its lowest 45% of atoms held. It has narrow (110) terraces, between close-packed steps. In rev-vdW-DF2's tests of this slab with Cl, CO and an adatom, a finer k-mesh than the energies' moved an energy of adsorption by up to 0.02 eV (0.9%), a wider cell (where the site was the same) by 0.010 eV (0.5%), and more held layers by 0.007 eV (0.4%), where the percentages are of those energies' mean size.", "method": "Plane-wave PAW DFT in our DFT code. rev-vdW-DF2 made the structures and vibrations, from starts that learned potentials proposed, and r²SCAN+rVV10, optB88-vdW and RPBE are single points on those structures. optB88-vdW is close kin to rev-vdW-DF2, so their agreement shows little. RPBE has no dispersion, so it binds large fragments too weakly, to the slab and to each other. A star marks what is adsorbed. Energies are electronic, with no zero-point energy unless they say so. PET-MAD ran with D3 dispersion. The slab is Mo66, with its lowest 30 atoms held, in a cell of 1.11 nm² by 25 Å, with a dipole correction. Its k-mesh is 2×2 shifted for structures and 3×3 for energies, which are extrapolated from a Gaussian smearing of 0.2 eV. Each energy had a search for lower electronic states. rev-vdW-DF2's also tested for a magnet, and the other methods have spin only where it found one. In a bond or a structure the slab's atoms are marked (s) and the layer's (l), and z is from the slab's highest atom under the layer alone. Atoms count as bonded within 1.22 times the sum of their covalent radii plus 0.1 Å, and hollows of different stacking aren't told apart. Wavenumbers are with the slab held still, so by the reduced mass the stretch of a bond to one of its atoms is too low, by up to about half where that atom is much the lighter. The layer is held still too, so the stretch of a heavy atom's bond to one of its light atoms can be several times too low. The layer's copies are spectators, and whatever the equation names is added to them. Every structure has that same count, which stay whole on the slab but are arranged anew, and its energy is taken against the layer alone, as its own search arranged it, which needn't be the lowest way. What is added can squeeze the spectators into the rest of a small cell, which can cost more than on a wide face at this coverage. Only a metal atom that is added, bare or in a complex, may bond to spectators, and not if one of its ligands is their like. Any other bond to one counts as another species, and so as another step. Whether such a layer would form, or last at a process's temperature, isn't tested here.", "the_layer_alone_in_rev-vdW-DF2": {"copies_by_their_bonds": {"C to 2 Mo": 6, "C to 3 Mo": 2}}, "known_errors": ["Against 9 binding energies of H, O and small molecules on Ru, Rh and Ir, derived from measurements, the mean absolute error was 0.33 eV (29% of the mean size) in rev-vdW-DF2, 0.49 (43%) in r²SCAN+rVV10, 0.33 (29%) in optB88-vdW and 0.29 (25%) in RPBE. In rev-vdW-DF2, all of them were too strong. RPBE's error is mostly that of NH₃ and two alkanes, which it binds too weakly or not at all. In rev-vdW-DF2, 7 differences between them of over 0.2 eV (0.61 on average) were 25% off, and 100% had the right sign. So rev-vdW-DF2 missed our pass mark (0.2 eV and 25%, with differences under 50% off and 85% right in sign). Trends between faces are barely tested. No measured case had a halogen, a precursor or a large ligand, or was on Mo or a compound.", "That check is of clean faces. Among spectators only two values were checked, water's binding among O on Ru and CO's barrier to burning among O on Rh (with 0.44 of a layer, against the measured 0.5), and the mean absolute error was 0.18 eV (20% of the mean size) in rev-vdW-DF2, 0.33 (37%) in r²SCAN+rVV10, 0.18 (21%) in optB88-vdW and 0.27 (30%) in RPBE. These are too few for a pass.", "A lower arrangement may exist. A fragment that is no step's reactant has seldom had such a start.", "Of 161 random states and tops on covered faces, a search twice as long from another seed found one lower by over 0.1 eV for 29 (18%), by 1.12 eV at most, and only a higher one for 25. It found one for 1 of the 2 that had none.", "In 14 random cases with no spin in the narrower cells, VASP's r²SCAN+rVV10 gave the saddles' heights over their two ends within 0.008 eV of this program's on average (1.0% of their mean size), and 0.04 eV at worst."], "search": "The learned potential PET-MAD relaxed 68 starts, and then 32 changes to the lowest. Some were set aside, as a spectator broke up (14 starts); a spectator rose out of contact with the slab (2 starts). Another learned potential relaxed the lowest again. DFT relaxed 4 of the proposed structures.", "reaction": "CH4(g) → CH2* + H2(g)", "its_energy_eV": {"covered": {"rev-vdW-DF2": 0.34, "r²SCAN+rVV10": 0.35, "optB88-vdW": 0.39, "RPBE": 1.01, "range": "0.67 eV, 128% of their mean size (0.05 eV without RPBE)", "signs": "agree"}, "clean": {"rev-vdW-DF2": 0.33, "r²SCAN+rVV10": 0.26, "optB88-vdW": 0.38, "RPBE": 0.76}}, "rise_from_the_clean_face_eV": {"rev-vdW-DF2": 0.01, "r²SCAN+rVV10": 0.09, "optB88-vdW": 0.0, "RPBE": 0.25, "range": "0.25 eV, of values near zero (0.09 eV without RPBE)", "signs": "too near zero to tell"}, "in_rev-vdW-DF2": {"bonded": "C to 3 Mo; H to 1 Mo", "bonded_on_the_clean_face": "C to 3 Mo; H to 1 Mo", "bonds_to_the_slab_Å": {"C1–Mo(s)": [2.2, 2.22, 2.23], "H3–Mo(s)": [1.98]}, "own_bonds_Å": {"C1–H2": 1.1, "C1–H3": 1.17}, "bader_charge_e": -0.81, "bader_charges_e": {"C1": -0.8, "H2": 0.03, "H3": -0.05}, "work_function_eV": {"the_layer_alone": 3.82, "with_it": 3.78}, "wavenumbers_cm-1": "302 334 403 492 548 715 1425 2286 2979", "to_the_nearest_spectators_Å": ["H2–H(l) 1.95", "H3–H(l) 2.25", "H2–H(l) 2.91"], "structure_Å": "C1 0.00 0.00 0.28; H2 0.22 -0.64 1.15; H3 -0.43 0.93 0.83; Mo(s) -1.09 -0.68 -1.52; Mo(s) -0.07 1.88 -0.86; Mo(s) 1.89 -0.11 -0.89; H(l) 0.25 -2.54 1.61; H(l) -2.36 0.11 1.64; H(l) -1.84 -2.10 2.59"}, "run_times": ["a search for a fragment's layers with the learned potential PET-MAD (138 atoms): 4,027 s on 16 vCPUs (AMD EPYC).", "anneals by molecular dynamics, and relaxations with a learned potential, and not DFT (98 atoms): 57 s on one shared H100.", "relaxations with a learned potential, and not DFT, 2 runs (98 to 101 atoms): 1 to 3 s each on one shared H100.", "rev-vdW-DF2 relaxation of a slab in our DFT code, 9 runs (98 to 101 atoms): 70 to 224 s each on 16 vCPUs (AMD EPYC, Intel Xeon).", "rev-vdW-DF2 single point on a slab in our DFT code, with a search for lower electronic states, 3 runs (98 to 101 atoms): 35 to 423 s each on 16 vCPUs (AMD EPYC).", "a search for a fragment's poses with the learned potential PET-MAD (69 atoms): 82 s on 16 vCPUs (Intel Xeon).", "a search for a fragment's poses among spectators with the learned potential PET-MAD (101 atoms): 305 s on 16 vCPUs (AMD EPYC).", "r²SCAN+rVV10 single point on a slab in our DFT code, with a search for lower electronic states, 2 runs (98 to 101 atoms): 148 to 221 s each on 16 vCPUs (AMD EPYC).", "optB88-vdW single point on a slab in our DFT code, with a search for lower electronic states, 2 runs (98 to 101 atoms): 98 to 118 s each on 16 vCPUs (AMD EPYC, Intel Xeon).", "RPBE single point on a slab in our DFT code, with a search for lower electronic states, 2 runs (98 to 101 atoms): 42 to 78 s each on 16 vCPUs (AMD EPYC).", "rev-vdW-DF2 force constants of an adsorbate by finite differences in our DFT code (101 atoms): 603 s on 16 vCPUs (Intel Xeon)."]}